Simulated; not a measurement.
{"formula": "Ca8P5Se", "space_group": "I-4", "property": "relaxed structure and formation energy", "method": {"name": "r²SCAN", "program": "dft", "known_error": "On compounds other than oxides and halides in our tests, it missed measured formation enthalpies by 0.06 eV per atom and volumes by 1.6% on average. Its competing phases and elements may have used any of our builds. Put on one zero, their energies agreed within 0.13 meV per atom in nine of ten, but about one magnetic run in fifty ended in another state."}, "notes": ["A learned potential took the relaxation's first steps, and DFT finished it. No distortion of lower symmetry was looked for, except any that an order of spins or orbitals brings, so the crystal may be unstable against one.", "The hull is built from a list of measured and predicted phases of these elements, in the same method. Most of those were relaxed by a learned potential and then loosely by DFT, which in a few left the potential's cell as it was.", "The states at the Fermi level are averaged over about 0.1 eV.", "A label such as Ca1 counts that element's sites, in the structure's order.", "The formation energy is relative to fcc Ca, black P (measured enthalpies usually start from red P or else from white P, which lies higher) and trigonal Se.", "Our list of phases has no other structure of this formula, so none was compared."], "values": {"formation_energy_eV_per_atom": -1.448, "energy_above_hull_meV_per_atom": 32, "cohesive_energy_eV_per_atom": 4.03, "band_gap_eV": 0.0, "states_at_fermi_level_per_eV_per_atom": 0.48, "unenhanced_sommerfeld_coefficient_mJ_per_K2_per_mol_of_atoms": 1.13, "density_g_per_cm3": 2.76, "volume_Å3_per_atom": 23.85, "magnetic_order": "none", "dimensions_of_bonding": 3, "is_polar": false, "nearest_neighbours_Å": {"Ca–P": 2.87, "Ca–Se": 2.94}, "neighbours": {"Ca1": "5 P at 2.88 to 3.16 Å and 1 Se at 2.94 Å [CaP₅Se octahedron, angles 80 to 109°]", "Ca2": "5 P at 2.87 to 3.19 Å and 1 Se at 3.22 Å [CaP₅Se octahedron, uneven bonds, angles 79 to 108°]", "P1": "8 Ca (4 at 2.88 and 4 at 3.15 Å)", "P2": "8 Ca at 2.87 to 3.19 Å", "Se": "8 Ca (4 at 2.94 and 4 at 3.22 Å)"}, "shortest_distances_of_other_pairs_Å": {"Ca–Ca": 3.31}, "lowest_mixture_of_other_formulas": [{"formula": "Ca4P3", "space_group": "Pbam", "share_of_atoms": 0.5, "formation_energy_eV_per_atom": -1.341, "structure_is_by_analogy": true}, {"formula": "Ca3P2", "space_group": "C2/m", "share_of_atoms": 0.357, "formation_energy_eV_per_atom": -1.334, "structure_is_from": "OQMD"}, {"formula": "CaSe", "space_group": "Fm-3m", "share_of_atoms": 0.143, "formation_energy_eV_per_atom": -2.324, "structure_is_from": "the Materials Project"}], "energy_above_that_mixture_meV_per_atom": 32}, "structure": {"cell": {"a": 8.742, "c": 8.737}, "sites": [["Ca", "8g", 0.0693, 0.1763, 0.3065], ["Ca", "8g", 0.0701, 0.3162, 0.9383], ["P", "2a", 0, 0, 0], ["P", "8g", 0.1279, 0.2504, 0.6223], ["Se", "2c", 0, 0.5, 0.25]], "relaxed_in": "r²SCAN", "before_relaxation": {"source": "a calculated one from the Alexandria database", "space_group": "I-4", "cell": {"a": 8.769, "c": 8.755}, "sites": [["Ca", "8g", 0.0691, 0.1765, 0.3072], ["Ca", "8g", 0.0693, 0.3156, 0.9376], ["P", "2a", 0, 0, 0], ["P", "8g", 0.128, 0.2502, 0.6224], ["Se", "2c", 0, 0.5, 0.25]]}}, "notes_on_the_results": {"notes": ["Through its 5 P and 1 Se, each Ca shares faces with 5 Ca, edges with 6 Ca, and corners with 15 Ca (Ca–P/Se–Ca 129 to 162°).", "The relaxed crystal is itself among the listed phases, one from Alexandria.", "No moments survive from a start with parallel spins.", "Its Fermi level lies about 0.4 eV below a gap of about 2.1 eV, with 1 hole between them for every 14 atoms."]}, "run_times": {"relaxation_and_ground_state": ["The learned potential PET-MAD, first guess at the structure, which DFT may not use (14 atoms): 19 s on 4 vCPUs (AMD EPYC).", "r²SCAN single point, 3 runs (14 atoms): from 8 s (96 k-points, light settings) to 14 s (96 k-points, spin-polarised, light settings) on 4 vCPUs (AMD EPYC), summing to 34 s.", "r²SCAN single point (14 atoms, 256 k-points): 13 s on 16 vCPUs (AMD EPYC).", "r²SCAN relaxation (14 atoms, 108 k-points, 4 steps): 11 s on 16 vCPUs (AMD EPYC).", "r²SCAN single point with band energies (14 atoms, 192 k-points, bands at 134 k-points): 15 s on 16 vCPUs (AMD EPYC).", "Together these used 14 vCPU-minutes."]}}